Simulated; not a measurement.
{"material": "amorphous Si₈₈Zr₁₂ oxynitride with 78% N", "family": "silicate glasses and oxynitrides", "design": {"base": "Si", "second": "Zr", "second_percent": 12, "third": null, "third_percent": 0, "fourth": null, "fourth_percent": 0, "nitrogen": 78}, "nominal_atomic_percent": {"N": 46.02, "O": 12.98, "Si": 36.08, "Zr": 4.92}, "method": "One cell of this glass, which learned potentials quenched from the melt and DFT then relaxed. One cell's values scatter about the glass's. Springs kept the hot anions from pairing. So fast a quench leaves more disorder than a real glass has, and the composition may really crystallise or unmix. VASP then calculated the cells in r²SCAN+rVV10 at one k-point, without spin. A cell counts as relaxed if no force is over 0.15 eV/Å. A learned potential proposes how the ions follow a strain or a field, and directions in which it slides are pinned. That can leave one cell's modulus a fifth too high. The moduli are Voigt's averages, an upper bound. Neighbours are counted within 1.32 times the cation's usual distance to its three nearest anions, and their means are over the cations. The mean bond length averages each kind of bond's median. The formation energy is from the elements' crystals and molecules, whose runs had their own cutoff and k-meshes, with no correction. The electrons' responses are plain r²SCAN's. The spectrum is of independent electrons on a finer mesh, with the empty bands raised by HSE06's shift. Tauc's line is fitted where α is 30,000 to 200,000 per cm, and no gap is given where it ends well below the cells' lowest transitions. The index is at 633 nm, from ε∞ in a finite field, with that spectrum's dispersion.", "check_against_measurements": {"summary": "Against measurements on dense films and bulk glasses of oxides and oxynitrides, this method's mean error, and its root-mean-square error in a change, were: density 1% low and 5% (45 cases); Young's modulus 18% low and 21% (29 cases); index 1% high and 3% (34 cases); dielectric constant κ 3% low and 37% (76 cases); Tauc gap 13% low and 23% (31 cases, and 1 with no value). Over amorphous materials of all sorts, they were 1% high and 2% for 50 bond lengths, and 1% high and 13% for 53 coordination numbers. No formation energy or thermal conductivity was compared.", "properties": {"density": {"bar": "met", "least_change_taken_as_resolved": "12%"}, "Young's modulus": {"bar": "missed, with an error in a change of 21% (23% among films), against a bar of 11% and 64% for predicting no change", "least_change_taken_as_resolved": "26%"}, "refractive index": {"bar": "missed, with an error in a change of 4.1% among films, against a bar of 3.5% and 19% for predicting no change", "least_change_taken_as_resolved": "7%"}, "dielectric constant κ": {"bar": "missed, with an error in a change of 37% (45% among films), against a bar of 15% and 90% for predicting no change", "least_change_taken_as_resolved": "45%"}, "Tauc gap": {"bar": "missed, with an error in a change of 23%, against a bar of 9% and 39% for predicting no change", "least_change_taken_as_resolved": "26%"}, "mean bond length": {"bar": "missed, with an error in a change of 2.7% among films, against a bar of 2% and 22% for predicting no change", "least_change_taken_as_resolved": "4%"}, "mean coordination number": {"bar": "missed, with an error in a change of 13% (15% among films), against a bar of 10% and 69% for predicting no change", "least_change_taken_as_resolved": "17%"}}}, "atoms_in_the_cell": {"N": 46, "O": 13, "Si": 36, "Zr": 5}, "density_g_per_cm3": 3.334, "youngs_modulus_gpa": 193.275, "mean_coordination": 4.244, "mean_bond_length_angstrom": 1.8, "formation_energy_ev_per_atom": -1.503, "bulk_modulus_gpa": 142.629, "shear_modulus_gpa": 75.844, "failures": [], "structure_from_the_learned_potential": {"cubic_cell_side_angstrom": 10.495, "positions_angstrom": {"N": [[5.571, 4.528, 3.303], [3.912, 10.019, 5.308], [1.358, 5.463, 2.896], [9.419, 6.486, 1.876], [1.424, 7.563, 1.034], [9.284, 4.765, 6.5], [8.618, 1.034, 10.201], [1.873, 2.621, 10.198], [6.622, 7.601, 0.496], [9.286, 1.532, 2.585], [1.538, 8.527, 5.961], [2.43, 9.89, 1.86], [5.091, 4.925, 5.769], [2.678, 3.419, 6.923], [4.675, 9.243, 0.071], [9.714, 0.154, 8.143], [9.925, 8.36, 9.667], [0.231, 8.688, 3.201], [4.463, 6.358, 1.891], [7.876, 8.583, 3.53], [7.129, 0.447, 3.947], [9.407, 1.959, 6.344], [2.892, 7.788, 3.585], [8.755, 7.56, 7.132], [4.355, 3.693, 0.791], [2.13, 9.252, 9.273], [7.04, 2.358, 1.767], [6.166, 7.015, 7.55], [3.733, 1.038, 8.61], [4.231, 1.309, 1.29], [5.074, 9.4, 2.76], [4.427, 6.419, 9.706], [7.273, 5.966, 5.134], [9.112, 5.792, 9.11], [9.848, 6.897, 4.701], [9.558, 9.802, 5.438], [4.438, 8.891, 7.855], [5.029, 7.76, 5.183], [1.737, 2.439, 2.268], [0.126, 3.89, 4.398], [3.419, 6.3, 7.246], [4.787, 3.885, 8.418], [7.776, 3.251, 4.506], [6.838, 9.439, 6.278], [7.371, 9.431, 8.992], [6.417, 4.858, 0.359]], "O": [[0.771, 6.75, 7.822], [0.162, 10.146, 0.511], [1.485, 0.217, 4.299], [8.001, 3.422, 8.508], [2.965, 3.914, 4.075], [9.56, 3.372, 0.612], [7.058, 10.09, 1.212], [0.12, 3.582, 8.674], [1.382, 0.559, 6.675], [1.711, 5.925, 5.461], [6.096, 1.631, 7.3], [0.874, 5.099, 0.269], [5.997, 1.949, 9.806]], "Si": [[4.048, 10.13, 1.536], [5.356, 4.896, 1.739], [0.622, 6.13, 1.471], [9.83, 7.195, 8.452], [7.751, 1.931, 3.334], [4.18, 8.738, 4.056], [1.543, 3.678, 3.369], [3.895, 4.541, 7.029], [9.428, 10.097, 9.704], [8.65, 2.031, 1.037], [1.925, 6.971, 6.718], [2.236, 10.108, 5.592], [3.62, 9.859, 9.046], [9.304, 3.352, 5.422], [0.517, 5.569, 4.418], [7.307, 8.394, 7.616], [0.157, 8.575, 4.951], [6.516, 4.437, 4.653], [5.08, 9.212, 6.288], [7.904, 9.747, 4.935], [6.766, 9.708, 2.763], [0.491, 3.598, 10.302], [9.264, 7.672, 3.073], [4.983, 4.749, 9.846], [10.147, 0.484, 6.6], [8.704, 6.286, 5.955], [2.944, 2.498, 1.022], [5.869, 6.482, 5.944], [4.912, 7.34, 0.584], [5.055, 2.105, 8.42], [4.544, 7.188, 8.183], [6.538, 9.196, 10.432], [1.846, 8.411, 2.448], [1.009, 8.783, 10.353], [5.591, 2.272, 0.864], [9.227, 4.382, 8.179]], "Zr": [[3.694, 5.77, 3.848], [1.925, 2.126, 8.085], [7.946, 1.467, 8.214], [8.034, 6.114, 0.315], [0.682, 0.59, 2.492]]}}, "structure_relaxed_by_dft": {"cubic_cell_side_angstrom": 10.493, "positions_angstrom": {"N": [[5.589, 4.54, 3.3], [3.906, 10.021, 5.311], [1.347, 5.471, 2.899], [9.417, 6.484, 1.871], [1.424, 7.561, 1.037], [9.294, 4.763, 6.496], [8.632, 1.034, 10.211], [1.87, 2.608, 10.192], [6.629, 7.581, 0.474], [9.281, 1.541, 2.588], [1.543, 8.526, 5.957], [2.439, 9.894, 1.873], [5.084, 4.927, 5.76], [2.677, 3.411, 6.898], [4.68, 9.238, 0.077], [9.729, 0.18, 8.157], [9.925, 8.367, 9.668], [0.229, 8.68, 3.193], [4.47, 6.367, 1.902], [7.877, 8.578, 3.531], [7.133, 0.442, 3.944], [9.411, 1.96, 6.336], [2.892, 7.79, 3.588], [8.75, 7.558, 7.136], [4.344, 3.694, 0.787], [2.128, 9.247, 9.263], [7.033, 2.35, 1.769], [6.16, 7.017, 7.553], [3.724, 1.044, 8.606], [4.231, 1.31, 1.285], [5.076, 9.401, 2.763], [4.421, 6.414, 9.703], [7.274, 5.963, 5.142], [9.114, 5.789, 9.106], [9.846, 6.899, 4.701], [9.556, 9.8, 5.446], [4.434, 8.892, 7.856], [5.033, 7.768, 5.189], [1.723, 2.439, 2.259], [0.13, 3.884, 4.392], [3.417, 6.299, 7.244], [4.786, 3.882, 8.409], [7.777, 3.256, 4.508], [6.837, 9.438, 6.281], [7.361, 9.441, 8.988], [6.403, 4.851, 0.356]], "O": [[0.768, 6.747, 7.825], [0.178, 10.146, 0.525], [1.462, 0.206, 4.301], [7.998, 3.411, 8.494], [2.989, 3.921, 4.024], [9.542, 3.386, 0.609], [7.068, 10.071, 1.216], [0.12, 3.578, 8.675], [1.381, 0.561, 6.677], [1.707, 5.925, 5.467], [6.094, 1.622, 7.292], [0.88, 5.089, 0.275], [6.0, 1.95, 9.797]], "Si": [[4.055, 10.126, 1.539], [5.347, 4.896, 1.74], [0.617, 6.13, 1.47], [9.826, 7.197, 8.453], [7.74, 1.932, 3.339], [4.174, 8.746, 4.06], [1.541, 3.682, 3.354], [3.887, 4.539, 7.02], [9.454, 10.108, 9.713], [8.64, 2.036, 1.039], [1.925, 6.976, 6.724], [2.236, 10.113, 5.594], [3.617, 9.861, 9.044], [9.308, 3.35, 5.416], [0.512, 5.569, 4.425], [7.303, 8.396, 7.62], [0.164, 8.586, 4.944], [6.518, 4.439, 4.652], [5.082, 9.219, 6.292], [7.905, 9.748, 4.945], [6.767, 9.697, 2.767], [0.492, 3.588, 10.306], [9.257, 7.663, 3.069], [4.973, 4.747, 9.837], [10.143, 0.485, 6.605], [8.705, 6.285, 5.961], [2.939, 2.49, 1.021], [5.87, 6.482, 5.95], [4.914, 7.333, 0.582], [5.046, 2.107, 8.41], [4.538, 7.188, 8.185], [6.546, 9.184, 10.431], [1.847, 8.412, 2.448], [1.018, 8.771, 10.351], [5.588, 2.274, 0.86], [9.227, 4.378, 8.172]], "Zr": [[3.697, 5.782, 3.862], [1.912, 2.129, 8.072], [7.93, 1.454, 8.227], [8.036, 6.075, 0.313], [0.67, 0.587, 2.487]]}}, "run_times": ["melt and quench on the learned potential PET-MAD-S 1.6 (with VASP's single points, to correct its pressure), 6 runs (100 atoms): 6,387 to 6,764 s each on 4 vCPUs (Intel Xeon).", "r²SCAN+rVV10 relaxation in VASP, 6 runs (100 atoms): 273 to 1,054 s each on 16 vCPUs (AMD EPYC, Intel Xeon).", "r²SCAN response to a field in VASP, 4 runs (100 atoms): 711 to 1,446 s each on 16 vCPUs (AMD EPYC, Intel Xeon).", "r²SCAN+rVV10 force constants in VASP, 4 runs (100 atoms): 343 to 691 s each on 16 vCPUs (AMD EPYC).", "r²SCAN+rVV10 elastic constants in VASP, 6 runs (100 atoms): 478 to 854 s each on 16 vCPUs (AMD EPYC, Intel Xeon).", "HSE06 levels in VASP, 4 runs (100 atoms): 100 to 153 s each on 16 vCPUs (AMD EPYC, Intel Xeon).", "r²SCAN optical spectrum in VASP, 4 runs (100 atoms): 325 to 552 s each on 16 vCPUs (AMD EPYC, Intel Xeon)."]}